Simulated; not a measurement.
{"formula": "MgTi2O5", "space_group": "Cmcm", "property": "Raman spectrum", "method": {"name": "harmonic modes at Γ, from force constants, Born charges and Raman tensors by perturbation theory in r²SCAN, with Placzek's formula for a powder's areas at 532 nm and 300 K, off resonance", "program": "The DFT code, with our own scripts for the modes, their symmetries and their areas", "known_error": "In our tests on 40 insulators, half of 110 measured Raman lines were met within 1.4%, and nine in ten within 7%; the line of largest area was the one that is measured strongest in 8 of 10 crystals (whose spectra we took from memory), and no efficiency was set against a measured one."}, "notes": ["Strongest means of largest area. Widths aren't calculated, and a narrow line may stand taller.", "The remaining notes are on the crystal's structure and ground state.", "In a wide-gap oxide of Ti, V, Nb, Ta, Mo or W, the gap in r²SCAN is typically 0 to 15% below the measured edge of absorption, by our tests."], "values": {"lines_allowed_by_symmetry": 24, "strongest_line_cm-1": 155, "strongest_line_percent_of_area": 22, "strongest_line_efficiency_1e-9_per_cm_per_sr": 650, "total_efficiency_1e-9_per_cm_per_sr": 2900, "lines": [{"frequency_cm-1": 155, "symmetry": "B1g", "area_percent_of_strongest": 100, "kinetic_energy_and_motion": "Ti 58%, O 31%"}, {"frequency_cm-1": 200, "symmetry": "B1g", "area_percent_of_strongest": 20, "kinetic_energy_and_motion": "O 78%"}, {"frequency_cm-1": 255, "symmetry": "B1g", "area_percent_of_strongest": 64, "kinetic_energy_and_motion": "Mg 58%, Ti 26%, O 16%"}, {"frequency_cm-1": 270, "symmetry": "Ag", "area_percent_of_strongest": 32, "kinetic_energy_and_motion": "Ti 86%"}, {"frequency_cm-1": 331, "symmetry": "Ag", "area_percent_of_strongest": 24, "kinetic_energy_and_motion": "O 84%"}, {"frequency_cm-1": 485, "symmetry": "B1g", "area_percent_of_strongest": 24, "kinetic_energy_and_motion": "O 76%, Mg 23%"}, {"frequency_cm-1": 628, "symmetry": "B1g", "area_percent_of_strongest": 66, "kinetic_energy_and_motion": "O 98%; stretches Ti–O"}, {"frequency_cm-1": 790, "symmetry": "Ag", "area_percent_of_strongest": 62, "kinetic_energy_and_motion": "O 90%; stretches Ti–O"}], "other_lines_cm-1": [155, 204, 205, 206, 285, 299, 374, 397, 431, 462], "optical_modes_by_where_symmetry_allows_them": {"Raman": "8Ag + 5B1g + 3B2g + 8B3g", "infrared": "7B1u + 7B2u + 4B3u", "neither Raman nor infrared": "3Au"}, "mean_electronic_permittivity": 4.7}, "structure": {"cell": {"a": 3.728, "b": 9.724, "c": 10.015}, "sites": [["Mg", "4c", 0, 0.196, 0.25], ["Ti", "8f", 0, 0.1328, 0.5672], ["O", "4c", 0, 0.7833, 0.25], ["O", "8f", 0, 0.0465, 0.113], ["O", "8f", 0, 0.3137, 0.0623]], "relaxed_in": "r²SCAN", "starting_structure": "a calculated one from the Materials Project"}, "measured": ["The measured highest Raman-active phonon that isn't an LO mode is 784 cm⁻¹, at room temperature, by Raman spectroscopy, on a powder (He et al., 2016).", "A measured frequency includes anharmonicity, which a harmonic one leaves out, and a mode that the measurement doesn't see can lie higher."], "ground_state": {"method": "r²SCAN", "program": "dft", "energy_above_hull_meV_per_atom": 0, "magnetic_order": "none"}, "notes_on_the_results": {"notes": ["Of the 24 lines, 8 are described in full, and 6 of the highest aren't listed at all. What is described has about 87% of the area, and takes in the 8 strongest.", "A separate calculation of its harmonic spectrum, by frozen waves, found no imaginary mode at its own wavevectors."]}, "run_times": {"this_property": ["r²SCAN DFPT Γ-point phonons, permittivity and Born charges with their ground state (16 atoms, 48 k-points, 256-point k-mesh for the field's response in a reduced basis): 6.8 min on 16 vCPUs (AMD EPYC).", "r²SCAN DFPT Raman tensors and χ⁽²⁾ with their ground state (16 atoms, 50 k-points, 256-point k-mesh for the field's response in a reduced basis): 6.5 min on 16 vCPUs (AMD EPYC).", "Together these used 3.6 vCPU-hours."]}}